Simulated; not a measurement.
{"formula": "YBiGeO5", "space_group": "Pbca", "property": "refractive index and optical absorption", "method": {"name": "r²SCAN by independent particles, moved to HSE06's gap, without excitons, local fields, phonons or spin–orbit coupling", "program": "dft", "known_error": "In our tests on 54 crystals with direct gaps over 1.2 eV, it missed the refractive index measured below the gap by 3% on average, while Abbe numbers were about a quarter too high, and absorption near the edge was often only half the measured."}, "notes": ["If p, d or f levels of Bi form a band edge, spin–orbit coupling mixes them, which can brighten a weak or forbidden transition, though not one that parity forbids, and can shrink the spread between polarisations.", "The onsets share the error of HSE06's gap. In our tests on 56 compounds of Tl, Pb or Bi, HSE06 without spin–orbit coupling missed the measured gap by 0.5 eV on average, and was usually too wide.", "The remaining notes are on the crystal's structure and ground state.", "With spin–orbit coupling a gap in r²SCAN is usually too narrow, so it needn't be nearer the real one than the gap without."], "caution": "Some of these results are doubtful; see the notes after them.", "structure": {"cell": {"a": 5.351, "b": 15.274, "c": 11.066}, "sites": [["Y", "8c", 0.01, 0.0531, 0.141], ["Bi", "8c", 0.0441, 0.7375, 0.1475], ["Ge", "8c", 0.0076, 0.0967, 0.5962], ["O", "8c", 0.0621, 0.1984, 0.6693], ["O", "8c", 0.1415, 0.5216, 0.81], ["O", "8c", 0.1869, 0.6251, 0.0267], ["O", "8c", 0.1982, 0.5631, 0.542], ["O", "8c", 0.2489, 0.1519, 0.2644]], "relaxed_in": "r²SCAN", "starting_structure": "a calculated one from the Materials Project"}, "values": {"refractive_index_at_long_wavelengths": 2.0, "electronic_permittivity": 4.01, "refractive_index_at_589_nm": 2.05, "refractive_index_at_589_nm_by_polarisation": {"along a": 2.06, "along b": 2.04, "along c": 2.04}, "birefringence_at_long_wavelengths": 0.012, "birefringence_at_589_nm": 0.014, "abbe_number": 31, "onset_of_direct_absorption_at_1_per_μm_eV": 5.04, "onset_above_band_gap_eV": 0.2, "onset_of_direct_absorption_at_10_per_μm_eV": 5.19, "direct_absorption_at_589_nm_per_μm": 0, "efficiency_of_an_ideal_solar_cell_0.5_μm_thick_by_direct_absorption_percent": 0.0}, "ground_state": {"method": "r²SCAN", "program": "dft", "energy_above_hull_meV_per_atom": 0, "magnetic_order": "none"}, "notes_on_the_results": {"notes": ["Every transition is moved up by 0.77 eV, which makes the least direct gap 4.90 eV, as in HSE06. The band gap in HSE06 is 4.85 eV, and without phonons nothing is absorbed between the two.", "The transition across r²SCAN's least direct gap, at Γ, is weak: its Kane energy 2|p|²/m is 0.03 eV, as a mean over polarisations (0.00 along a, 0.00 along b and 0.08 along c). The first transition at that point whose mean Kane energy is 1 eV or more lies 0.12 eV higher.", "Some polarisation reaches 1 per μm at 5.01 eV, and at 5.10 eV all of them do, a spread of 0.09 eV. By axis, it is first reached at 5.10 eV along a, 5.01 eV along b and 5.09 eV along c.", "Up to 12 eV, the mean ε₂, smoothed by 0.1 eV, has a peak of 5.6 at 7.2 eV.", "Spin–orbit coupling, which is left out, narrows the least direct gap by 0.33 eV, and may move the onsets by as much.", "The remaining notes are on the crystal's structure and ground state.", "The ground state's band edges weren't searched for again with spin–orbit coupling, so its gap with that may be too wide.", "Without spin–orbit coupling, a wide gap in r²SCAN of an oxide of Bi is typically within about 10% of the measured edge of absorption."]}, "run_times": {"this_property": ["HSE06 single point with band energies (64 atoms, 6 k-points, bands at 9 k-points): 2.2 min on 32 vCPUs (Intel Xeon).", "r²SCAN single point with independent-particle optics (64 atoms, 24 k-points, 12-point k-mesh for the optics, 512 bands, k·p interpolation between the k-points): 2.2 min on 16 vCPUs (AMD EPYC).", "r²SCAN single point with independent-particle optics (64 atoms, 24 k-points, 1 k-point for the optics, 150 empty bands): 43 s on 16 vCPUs (AMD EPYC).", "Together these used 1.9 vCPU-hours."]}}